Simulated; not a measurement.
{"formula": "Cs2Pb3", "space_group": "C2/c", "property": "relaxed structure and formation energy", "method": {"name": "r²SCAN", "program": "our DFT code", "known_error": "On alloys and other crystals with few anions or none in our tests, it missed measured formation enthalpies by 0.05 eV per atom and volumes by 1.5% on average. Its competing phases and elements may have used any of our builds. Put on one zero, their energies agreed within 0.13 meV per atom in nine of ten, but about one magnetic run in fifty ended in another state."}, "notes": ["A learned potential took the relaxation's first steps, and DFT finished it. No distortion of lower symmetry was looked for, except any that an order of spins or orbitals brings, so the crystal may be unstable against one.", "The values with spin–orbit coupling rest on a further run, with no atom moved. All the others leave it out. In our tests on six compounds, our DFT code and VASP differed by 0.01 eV per atom on average in the coupling's effect on the formation energy.", "The hull is built from a list of measured and predicted phases of these elements, in the same method. Most of those were relaxed by a learned potential and then loosely by DFT, which in a few left the potential's cell as it was.", "Without spin–orbit coupling, which lowers free atoms of Tl, Pb, Bi and Po, the cohesive energy is too high.", "A label such as Pb1 counts that element's sites, in the structure's order.", "The formation energy is relative to bcc Cs and fcc Pb.", "Our list of phases has no other structure of this formula, so none was compared.", "Without spin–orbit coupling, the gap in r²SCAN of a compound of Pb, Bi or Po can be far wider than the real one, as it is in PbTe and Bi₂Te₃."], "caution": "Some of these results are doubtful; see the notes after them.", "structure": {"cell": {"a": 14.138, "b": 8.193, "c": 8.411, "beta": 108.42}, "sites": [["Cs", "8f", 0.1714, 0.0897, 0.1633], ["Pb", "4e", 0, 0.7221, 0.25], ["Pb", "8f", 0.0813, 0.4053, 0.4363]], "relaxed_in": "r²SCAN", "before_relaxation": {"source": "a calculated one from the Alexandria database", "space_group": "C2/c", "cell": {"a": 14.181, "b": 8.349, "c": 8.333, "beta": 107.55}, "sites": [["Cs", "8f", 0.1718, 0.0942, 0.1649], ["Pb", "4e", 0, 0.7268, 0.25], ["Pb", "8f", 0.0829, 0.4084, 0.4358]]}}, "values": {"formation_energy_eV_per_atom": -0.327, "energy_above_hull_meV_per_atom": 40, "cohesive_energy_eV_per_atom": 2.29, "band_gap_eV": 0.14, "gap_is_direct": false, "least_direct_gap_eV": 0.23, "density_g_per_cm3": 6.38, "volume_Å3_per_atom": 46.21, "magnetic_order": "none", "formation_energy_with_spin_orbit_eV_per_atom": -0.368, "band_gap_with_spin_orbit_eV": 0.1, "least_direct_gap_with_spin_orbit_eV": 0.17, "dimensions_of_bonding": 3, "is_polar": false, "nearest_neighbours_Å": {"Pb–Pb": 3.06, "Cs–Pb": 3.87}, "neighbours": {"Cs": "9 Pb at 3.87 to 4.60 Å and 5 Cs (2 at 4.46, 2 at 4.67 and 1 at 4.82 Å)", "Pb1": "4 Pb (2 at 3.06 and 2 at 3.36 Å) and 6 Cs (2 at 3.87, 2 at 4.07 and 2 at 4.60 Å)", "Pb2": "4 Pb at 3.06 to 3.36 Å and 6 Cs at 3.93 to 4.57 Å [2 more Pb at 4.48 Å]"}, "lowest_mixture_of_other_formulas": [{"formula": "Cs4Pb9", "space_group": "P2_1/c", "share_of_atoms": 0.52, "formation_energy_eV_per_atom": -0.332, "structure_is_from": "the Materials Project"}, {"formula": "CsPb", "space_group": "I4_1/acd", "share_of_atoms": 0.48, "formation_energy_eV_per_atom": -0.406, "structure_is_by_analogy": true}], "energy_above_that_mixture_meV_per_atom": 40}, "notes_on_the_results": {"notes": ["With a gap as narrow as this crystal's, r²SCAN can put the wrong valley lowest, as it does in Ge.", "The relaxed crystal is itself among the listed phases, one from Alexandria.", "No moments survive from a start with parallel spins.", "The band gap is indirect, from a point near k = (0, 0.37, 0) to a point near k = (1.01, 0, −0.26). The least direct gap lies at a point near k = (0, 0.37, 0). Here k is in the reciprocal axes of the conventional cell.", "Spin–orbit coupling changes the gap by at most a third, and on average narrows the direct gaps by under a third of the least one, so the bands are taken not to be inverted by it."]}, "run_times": {"relaxation_and_ground_state": ["The learned potential PET-MAD, first guess at the structure, which DFT may not use (10 atoms): 12 s on 4 vCPUs (AMD EPYC).", "Our DFT code, r²SCAN single point, 4 runs (10 atoms, 24 k-points): from 7 s (light settings) to 54 s (spin-polarised) on 4 vCPUs (Intel Xeon), summing to 80 s.", "Our DFT code, r²SCAN relaxation, 2 runs (10 atoms): 9 s (96 k-points, 4 steps) and 12 s (72 k-points, 8 steps) on 16 vCPUs (AMD EPYC).", "Our DFT code, r²SCAN single point with band energies (10 atoms, 48 k-points, bands at 108 k-points): 11 s on 16 vCPUs (AMD EPYC).", "Our DFT code, r²SCAN single point with band energies, 2 runs (10 atoms, 48 k-points): 13 s (bands at 8 k-points) and 31 s (bands at 26 k-points) on 4 vCPUs (Intel Xeon).", "Our DFT code, r²SCAN+SOC single point with band energies, 2 runs (10 atoms, 24 k-points): 10 s (bands at 11 k-points) and 11 s (with a search for the band edges over many further k-points) on 16 vCPUs (AMD EPYC).", "Together these used 23 vCPU-minutes."]}}